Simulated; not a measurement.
{"material": "Fm-3m ScSe(100) on I4/mcm CuAl₂(101)", "family": "joints between two conductors", "design": {"substrate": "CuAl2", "film": "ScSe", "fit": 1}, "method": "One abrupt interface between two stoichiometric slabs in vacuum, at 0 K, with the film strained to the substrate. Indices are on the axes of each space group's standard setting. Each crystal was relaxed beforehand in r²SCAN+rVV10 in VASP. The learned potential PET-MAD ranked its faces and endings, and with D3 chose the arrangement, and but for magnetic metals and some other magnets set the film's thinning and inner displacements and each slab's far face, which DFT holds as they are. r²SCAN+rVV10 in our DFT code (PAW, 480 eV, dipole correction) relaxed up to 6 Å on each side of the interface, and the same atoms of each slab alone, for up to three pairs of endings. The values are those of the pair with the highest work of separation less the cost of its two cuts, which is the potential's less what the bare slabs gain in DFT.", "check_against_measurements": {"summary": "The works were compared with published values for 30 pairs. The 6 pairs of solid elements, whose values rest on estimated surface energies, were 0.27 J/m² off (root mean square), but the 24 of a metal on a carbide, nitride or boride, mostly measured as liquid drops and then raised by 28% (the median by which the solid metals' calculated surface energies exceed their liquids' measured surface tensions), were 1.3 J/m² too high on average, and their differences hardly beat predicting none (1.15 against 1.26 J/m²). The work functions of 41 faces, nearly all of elements, were 0.31 eV off, and 0.11 eV too low on average. Works between other compounds, and the distance, are unchecked. About a fifth of the library was added after this comparison: most of its magnets, ordered alloys and semimetals, every crystal of over 24 atoms, and those with Pr, Nd or a noble gas.", "properties": {"work of separation": {"bar": "missed, with an error in a change of 1.18 J/m², against a bar of 0.45 and 1.44 for predicting no change", "least_change_taken_as_resolved": "1.45 J/m²"}, "contact potential": {"bar": "missed, with an error in a change of 0.41 eV, against a bar of 0.30 and 0.82 for predicting no change", "least_change_taken_as_resolved": "0.45 eV"}}}, "warnings": ["Nothing tests how far the two crystals would react in time, or whether this interface could be grown. Other faces, endings or oxygen contents can give very different values."], "caution": "Some of these results are doubtful; see the notes after them.", "substrate": {"formula": "CuAl2", "space_group": "I4/mcm", "lattice_lengths_A": [5.99, 5.99, 4.791], "face": "(101)", "cells_in_the_ending": 1, "outer_planes_before_relaxing": "Al, Cu at 0.3 Å, Al at 0.7 Å, Al at 1.9 Å", "on_the_relaxed_bare_face": "each element's outermost atom lies at a depth of 0.0 Å for Al and 0.3 Å for Cu", "bare_work_function_eV": 4.69}, "film": {"formula": "ScSe", "space_group": "Fm-3m", "lattice_lengths_A": [5.454, 5.454, 5.454], "face": "(100)", "cells_in_the_ending": 1, "outer_planes_before_relaxing": "ScSe, ScSe at 2.7 Å", "on_the_relaxed_bare_face": "each element's outermost atom lies at a depth of 0.0 Å for Se and 0.4 Å for Sc", "note": "The lattice lengths are the unstrained crystal's, and the bare levels the strained film's.", "bare_work_function_eV": 3.03}, "fit": "6 cells of ScSe(100) on 4 of CuAl₂(101), with [011] along [10-1], in 91.9 Å² and 144 atoms; the film is strained by +3.5% and −0.5% in the plane and −0.2% along its normal", "values": {"work_of_separation_J_per_m2": 1.23, "shortest_distance_across_A": 2.6, "contact_potential_eV": -1.66}, "standard_errors": {}, "definitions": {"work_of_separation_J_per_m2": "The energy to part the interface into two relaxed slabs, with the film still strained.", "shortest_distance_across_A": "The shortest distance between an atom of the substrate and one of the film.", "contact_potential_eV": "The film's work function less the substrate's, on the bare faces that join."}, "search": ["the learned potential PET-MAD, with D3's dispersion, relaxed 32 placings, and has a work of separation of 1.34 J/m² for this one", "CuAl₂ ends, before relaxing and in one cell of its face, in Al, Cu at 0.3 Å, Al at 0.7 Å, Al at 1.9 Å", "ScSe ends, before relaxing and in one cell of its face, in ScSe, ScSe at 2.7 Å"], "other_endings": [], "bonding": "shortest distance across 2.60 Å (Sc–Cu, the film's atom first); contacts within 1.17 times their covalent radii and 0.7 Å of both atoms' shortest: Sc–Cu 6.5 per nm² at 2.60–3.13 Å, Se–Al 2.2 per nm² at 2.71–2.82 Å, Sc–Al 12.0 per nm² at 2.83–3.32 Å", "structure": {"cell_A": [[6.045, 4.721, 0.0], [-7.373, 9.442, 0.0], [0.0, 0.0, 38.4]], "symbols": "Al Cu Al Al Cu Al Al Cu Al Al Cu Al Al Cu Al Al Cu Al Al Cu Al Al Cu Al Al Cu Al Al Cu Al Al Cu Al Al Cu Al Al Cu Al Al Cu Al Al Cu Al Al Cu Al Al Cu Al Al Cu Al Al Cu Al Al Cu Al Al Cu Al Al Cu Al Al Cu Al Al Cu Al Al Cu Al Al Cu Al Al Cu Al Al Cu Al Sc Se Sc Se Sc Se Sc Se Sc Se Sc Se Sc Se Sc Se Sc Se Sc Se Sc Se Sc Se Sc Se Sc Se Sc Se Sc Se Sc Se Sc Se Sc Se Sc Se Sc Se Sc Se Sc Se Sc Se Sc Se Sc Se Sc Se Sc Se Sc Se Sc Se", "substrate_atoms": 84, "positions_from_the_learned_potential_A": [[-1.55, 8.47, 6.54], [-1.91, 6.09, 6.74], [0.54, 6.7, 7.12], [0.47, 9.18, 8.3], [-3.17, 5.09, 8.66], [-1.99, 7.28, 9.02], [0.39, 6.67, 10.17], [1.65, 8.88, 10.53], [-1.96, 4.83, 10.86], [-1.99, 7.25, 12.04], [0.44, 7.94, 12.38], [0.52, 5.42, 12.72], [-2.0, 4.82, 13.88], [-0.74, 7.01, 14.25], [1.7, 7.67, 14.57], [0.52, 5.4, 15.73], [-1.97, 6.05, 16.08], [-0.84, 8.24, 16.51], [1.57, 7.64, 17.53], [-3.21, 5.05, 17.99], [-0.72, 5.4, 18.22], [-6.41, 8.47, 6.54], [-0.73, 10.81, 6.74], [-4.32, 6.7, 7.12], [-4.4, 9.18, 8.3], [-1.99, 9.81, 8.66], [-0.81, 12.0, 9.02], [-4.48, 6.67, 10.17], [-3.22, 8.88, 10.53], [-0.78, 9.55, 10.86], [-0.81, 11.97, 12.04], [-4.42, 7.94, 12.38], [1.7, 10.14, 12.72], [-0.81, 9.53, 13.91], [0.43, 11.73, 14.25], [-3.18, 7.69, 14.59], [1.68, 10.11, 15.71], [-0.79, 10.76, 16.11], [-5.63, 8.22, 16.48], [-3.26, 7.5, 17.76], [-2.11, 9.75, 18.03], [0.39, 10.12, 18.17], [2.14, 3.75, 6.54], [-5.6, 10.81, 6.74], [-3.15, 11.42, 7.12], [4.15, 4.46, 8.3], [-6.86, 9.81, 8.66], [1.7, 2.56, 9.02], [-3.3, 11.39, 10.17], [-2.04, 13.6, 10.53], [-5.65, 9.55, 10.86], [1.69, 2.53, 12.04], [4.13, 3.22, 12.38], [-3.17, 10.14, 12.72], [-5.69, 9.52, 13.91], [2.92, 2.28, 14.22], [-2.01, 12.38, 14.59], [-3.21, 10.12, 15.72], [1.71, 1.35, 16.1], [2.98, 3.5, 16.38], [-2.01, 12.15, 17.7], [0.36, 0.43, 17.94], [-4.53, 10.0, 18.17], [-2.73, 3.75, 6.54], [2.95, 6.09, 6.74], [-0.64, 1.98, 7.12], [-0.71, 4.46, 8.3], [1.69, 5.09, 8.66], [2.88, 7.28, 9.02], [-0.79, 1.95, 10.17], [0.47, 4.16, 10.53], [2.9, 4.83, 10.86], [2.87, 7.25, 12.04], [-0.74, 3.22, 12.38], [5.39, 5.42, 12.72], [2.88, 4.82, 13.9], [4.11, 7.01, 14.24], [0.5, 2.97, 14.58], [5.36, 5.38, 15.69], [2.96, 6.07, 16.14], [-1.88, 3.57, 16.41], [0.53, 2.96, 17.63], [1.73, 5.16, 17.98], [4.06, 4.77, 18.43], [-3.8, 5.66, 31.52], [-1.06, 5.26, 31.86], [-1.05, 5.26, 29.09], [-3.8, 5.65, 28.96], [-3.8, 5.66, 26.32], [-1.06, 5.27, 26.32], [-1.05, 5.26, 23.65], [-3.79, 5.65, 23.55], [-3.82, 5.62, 20.56], [-1.11, 5.24, 20.94], [-1.34, 2.51, 31.52], [1.4, 2.12, 31.86], [1.4, 2.11, 29.09], [-1.34, 2.51, 28.96], [-1.34, 2.52, 26.32], [1.4, 2.12, 26.32], [1.4, 2.13, 23.62], [-1.34, 2.52, 23.58], [-1.97, 2.78, 19.27], [1.46, 2.16, 20.97], [-6.25, 8.81, 31.52], [-3.51, 8.41, 31.86], [-3.51, 8.41, 29.09], [-6.25, 8.8, 28.96], [-6.25, 8.81, 26.32], [-3.51, 8.42, 26.32], [-3.5, 8.4, 23.65], [-6.25, 8.82, 23.54], [-6.35, 8.97, 20.39], [-3.53, 8.35, 20.99], [-0.77, 8.02, 31.52], [1.97, 7.62, 31.86], [1.97, 7.62, 29.09], [-0.77, 8.01, 28.96], [-0.77, 8.02, 26.32], [1.97, 7.63, 26.32], [1.97, 7.63, 23.65], [-0.77, 8.02, 23.58], [-0.84, 8.08, 19.91], [1.82, 7.63, 20.95], [1.69, 4.87, 31.52], [4.43, 4.48, 31.86], [4.43, 4.47, 29.09], [1.68, 4.87, 28.96], [1.68, 4.88, 26.32], [4.42, 4.48, 26.32], [4.43, 4.49, 23.68], [1.68, 4.88, 23.55], [1.59, 4.87, 20.55], [4.38, 4.4, 21.06], [-3.23, 11.17, 31.52], [-0.49, 10.77, 31.86], [-0.49, 10.77, 29.09], [-3.23, 11.16, 28.96], [-3.23, 11.17, 26.32], [-0.49, 10.78, 26.32], [-0.49, 10.77, 23.66], [-3.22, 11.15, 23.57], [-3.16, 11.09, 20.53], [-0.47, 10.87, 21.0]], "relaxed_positions_A": [[-1.55, 8.47, 6.54], [-1.91, 6.09, 6.74], [0.54, 6.7, 7.12], [0.47, 9.18, 8.3], [-3.17, 5.09, 8.66], [-1.99, 7.28, 9.02], [0.39, 6.67, 10.17], [1.65, 8.88, 10.53], [-1.96, 4.83, 10.86], [-1.99, 7.25, 12.04], [0.44, 7.94, 12.38], [0.52, 5.42, 12.72], [-2.0, 4.84, 13.88], [-0.74, 7.03, 14.24], [1.7, 7.7, 14.58], [0.53, 5.4, 15.75], [-1.95, 6.07, 16.07], [-0.8, 8.27, 16.49], [1.58, 7.67, 17.52], [-3.17, 5.08, 18.02], [-0.72, 5.48, 18.23], [-6.41, 8.47, 6.54], [-0.73, 10.81, 6.74], [-4.32, 6.7, 7.12], [-4.4, 9.18, 8.3], [-1.99, 9.81, 8.66], [-0.81, 12.0, 9.02], [-4.48, 6.67, 10.17], [-3.22, 8.88, 10.53], [-0.78, 9.55, 10.86], [-0.81, 11.97, 12.04], [-4.42, 7.94, 12.38], [1.7, 10.14, 12.72], [-0.82, 9.55, 13.92], [0.44, 11.75, 14.26], [-3.18, 7.73, 14.61], [1.69, 10.11, 15.75], [-0.77, 10.79, 16.12], [-5.58, 8.25, 16.49], [-3.19, 7.54, 17.72], [-2.05, 9.78, 18.08], [0.44, 10.13, 18.18], [2.14, 3.75, 6.54], [-5.6, 10.81, 6.74], [-3.15, 11.42, 7.12], [4.15, 4.46, 8.3], [-6.86, 9.81, 8.66], [1.7, 2.56, 9.02], [-3.3, 11.39, 10.17], [-2.04, 13.6, 10.53], [-5.65, 9.55, 10.86], [1.69, 2.53, 12.04], [4.13, 3.22, 12.38], [-3.17, 10.14, 12.72], [-5.68, 9.54, 13.93], [2.94, 2.29, 14.24], [-2.0, 12.42, 14.6], [-3.2, 10.14, 15.8], [1.74, 1.36, 16.15], [3.0, 3.52, 16.42], [-1.97, 12.21, 17.7], [0.43, 0.4, 18.02], [-4.48, 10.03, 18.24], [-2.73, 3.75, 6.54], [2.95, 6.09, 6.74], [-0.64, 1.98, 7.12], [-0.71, 4.46, 8.3], [1.69, 5.09, 8.66], [2.88, 7.28, 9.02], [-0.79, 1.95, 10.17], [0.47, 4.16, 10.53], [2.9, 4.83, 10.86], [2.87, 7.25, 12.04], [-0.74, 3.22, 12.38], [5.39, 5.42, 12.72], [2.87, 4.83, 13.92], [4.12, 7.02, 14.24], [0.51, 2.97, 14.61], [5.36, 5.4, 15.79], [2.97, 6.1, 16.16], [-1.84, 3.59, 16.41], [0.53, 2.98, 17.63], [1.72, 5.18, 18.03], [4.09, 4.87, 18.41], [-3.78, 5.66, 31.59], [-1.04, 5.26, 31.92], [-1.04, 5.26, 29.15], [-3.78, 5.65, 29.03], [-3.78, 5.66, 26.38], [-1.04, 5.27, 26.38], [-1.04, 5.25, 23.69], [-3.78, 5.66, 23.62], [-3.81, 5.62, 20.61], [-1.08, 5.25, 21.01], [-1.32, 2.51, 31.59], [1.42, 2.12, 31.92], [1.42, 2.11, 29.15], [-1.32, 2.51, 29.03], [-1.32, 2.52, 26.38], [1.42, 2.12, 26.38], [1.42, 2.12, 23.65], [-1.33, 2.51, 23.65], [-1.97, 2.84, 19.27], [1.47, 2.19, 21.02], [-6.24, 8.8, 31.59], [-3.5, 8.41, 31.92], [-3.5, 8.41, 29.15], [-6.24, 8.8, 29.03], [-6.24, 8.81, 26.38], [-3.5, 8.42, 26.38], [-3.49, 8.41, 23.68], [-6.23, 8.81, 23.59], [-6.27, 9.0, 20.52], [-3.49, 8.35, 21.02], [-0.76, 8.02, 31.59], [1.98, 7.62, 31.92], [1.98, 7.62, 29.15], [-0.76, 8.01, 29.03], [-0.76, 8.02, 26.38], [1.98, 7.63, 26.38], [1.99, 7.63, 23.68], [-0.75, 8.02, 23.63], [-0.82, 8.14, 19.97], [1.86, 7.65, 20.99], [1.7, 4.87, 31.59], [4.44, 4.48, 31.92], [4.44, 4.47, 29.15], [1.7, 4.87, 29.03], [1.7, 4.88, 26.38], [4.44, 4.48, 26.38], [4.44, 4.48, 23.7], [1.7, 4.88, 23.61], [1.62, 4.9, 20.61], [4.41, 4.42, 21.06], [-3.21, 11.17, 31.59], [-0.47, 10.77, 31.92], [-0.47, 10.77, 29.15], [-3.22, 11.16, 29.03], [-3.21, 11.17, 26.38], [-0.47, 10.78, 26.38], [-0.47, 10.77, 23.68], [-3.21, 11.16, 23.63], [-3.16, 11.08, 20.71], [-0.46, 10.86, 21.03]], "largest_force_eV_per_A": 0.043}, "notes_on_the_results": {"warnings": ["The joined cell has rearranged, moving an atom of Sc in ScSe by 1.8 Å, and another search could end elsewhere.", "The crystals have begun to react or mix, and the values include that. These atoms have lost at least half of their shortest bonds to their own crystal, and are bonded to the other: 1 Sc of ScSe (from Se to Cu)."]}, "run_times": ["structure search with the learned potential PET-MAD and D3 (144 atoms): 333 s on 16 vCPUs (AMD EPYC).", "r²SCAN+rVV10 relaxation of a slab in our DFT code, 3 runs (60 to 144 atoms): 35 to 355 s each on 16 vCPUs (AMD EPYC).", "r²SCAN+rVV10 single point of a slab in our DFT code, 3 runs (60 to 144 atoms): 42 to 277 s each on 16 vCPUs (AMD EPYC, Intel Xeon)."]}